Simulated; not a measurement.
{"property": "formation energy and charge levels of a defect in a 2D semiconductor or insulator", "host": "monolayer HfSe₂ (1T)", "formula": "HfSe2", "defect": "Zr on a site of Hf", "symbol": "Zr_Hf", "series": ["Atoms on a site of Hf, in monolayer HfSe₂, with what is put in changing", "Monolayers with Zr on the site of a cation, with the host changing"], "method": "Plane-wave PAW DFT in our DFT code, on a free-standing monolayer that repeats only in its plane, with no symmetry and no vibrations. r²SCAN+rVV10 made 57 rough relaxations in a cell of 36 sites at one k-point, from different sites, remade bonds, random moves and net spins, and from the lowest neutral shapes among 120 relaxations in the learned potential PET-MAD and in another. r²SCAN+rVV10 relaxed the lowest few at each charge in the main cell of 108 sites at Γ, and HSE06, which has no dispersion here, relaxed the lowest few of those, and each charge's shape at the next. r²SCAN+rVV10 also tried HSE06's lowest. rev-vdW-DF2 relaxed only r²SCAN+rVV10's lowest, or failing that HSE06's. Each of these three functionals has its own lattice, which is held. Forces were brought under 0.025 eV/Å. The charges from −2 to +2 were tried. The screened hybrid is a single point on HSE06's structure. It is r²SCAN with a share of exact exchange that follows the sheet's calculated screening, from 8% at short range to 100% at long range. Spin–orbit coupling is only in the values that name it, which are single points with any moment along the normal. Each listed charge's lowest state in the main cell was tested by our DFT code's search for lower electronic states. A charged cell is corrected to a lone defect by our own form of the dielectric-slab correction (after Komsa and others, Phys. Rev. X 4, 031044), with r²SCAN+rVV10's static polarisabilities and the far atoms' potentials.", "lab_check_and_known_error": "This kind missed its lab check for levels, sites and ionisation energies, and passed it for the type of doping. The levels were measured by tunnelling in Mo and W dichalcogenides on substrates, while these sheets are free, and are themselves uncertain by 0.1 to 0.35 eV. With spin–orbit shifts added, HSE06's one-electron levels missed 21 measured depths by 0.30 eV on average (14% of the gap, against a mark of 10%), mostly by being shallower, and ordered 87% of clearly different pairs rightly. Its charge transition levels missed 12 by 0.29 eV (15%), the screened hybrid's by 0.27 (14%), and both ordered only 55% rightly. HSE06 had the measured type of doping in 24 of 26 cases, and the site, shape or spin in 10 of 14, some of them measured on thicker crystals, and two hosts' ionisation energies missed by 3% on average. Before doubtful measurements were set aside those were 25 of 29, 10 of 15 and, for three hosts, 6%. No formation energy was checked against a measurement. In r²SCAN+rVV10, and mostly in Mo and W dichalcogenides, a cell about twice as large moved formation energies and levels by 0.02 eV on average (under 1% of the mean energy or gap), though a shallow carrier's can move by 0.2. In that functional VASP repeated 49 formation energies to 0.02 eV on average (0.7% of their mean size), and 99 levels to under 0.01 eV (0.3% of the gap). In 59 cases from across this kind, a search with three times the starts found an HSE06 state that was over 0.1 eV lower (4% of a typical gap) at 10 of 195 charges, by up to 0.85 eV, though at none in a Mo or W dichalcogenide.", "definitions": "A defect counts as named while its guests stay near their sites and no other atom leaves its own by most of a bond. Other defects of the same atoms, such as swaps, weren't searched in full. Charge transition levels are thermodynamic, between the lowest shapes and spins found at each charge, and include the weakly screened energy of charging a sheet in vacuum. Of the band gaps, only the screened hybrid's and G₀W₀'s have that energy too, so a level just beyond another method's edge (a negative depth) can be inside a free sheet's gap. The screened hybrid's depths can be a few tenths of an eV too large, as its gap is mostly wider than G₀W₀'s and lacks spin–orbit coupling. A substrate or a dielectric would narrow the gap, and make donors and acceptors shallower. A carrier spreads over the cell if its mean weight on the outer half of the atoms is over 60% of that on all. A charge that is only such a carrier isn't counted, and a method that doesn't hold a charge has no value for its levels. A defect that is positive at mid-gap acts as a donor, and one that is negative as an acceptor, while a neutral one may still be a deep trap. There two charges are given where a level lies within 0.1 eV, and a neutral defect's spread carrier counts as given up. The screening length is 2π times the in-plane polarisability. One-electron levels are Kohn–Sham eigenvalues above that method's valence band, aligned by the far atoms with no charge correction. They're among the ten bands on either side of the last filled one, less those that spread over the cell. Without spin or spin–orbit coupling each holds two electrons. HSE06's solid reservoirs have r²SCAN+rVV10's cells, which are scaled to its own minimum unless they hold layers, chains or molecules. In a limit that is rich in one of the host's elements, the monolayer sets the other's, and no further compound is considered. A method in which the monolayer is unstable against its elements has no such limits. Heights count from the bent sheet, and nearest atoms are in Å from the defect's middle, with z along the normal. Moments are Hirshfeld's. A small v is a vacancy.", "notes": ["In r²SCAN+rVV10 the level to the charge +2 lies well inside the valence band, and isn't listed.", "At the charge +1, r²SCAN+rVV10 didn't hold a further hole at the defect.", "At the charge -1, HSE06 didn't hold a further electron at the defect.", "At the charge -2, r²SCAN+rVV10 didn't hold a further electron at the defect."], "host_values": {"lattice_constants_Å": {"HSE06": [3.771], "r²SCAN+rVV10": [3.755], "rev-vdW-DF2": [3.75]}, "bonds_in_HSE06_Å": {"Hf–Se": [2.68]}, "band_gap_eV": {"HSE06": 1.36, "screened hybrid": 2.06, "r²SCAN+rVV10": 0.95, "rev-vdW-DF2": 0.57, "r²SCAN+rVV10 with spin–orbit coupling": 0.78, "G₀W₀ from r²SCAN, on HSE06's structure": 2.03}, "valence_band_from_the_vacuum_eV": {"HSE06": -6.14, "screened hybrid": -6.49, "r²SCAN+rVV10": -5.9, "rev-vdW-DF2": -5.69, "r²SCAN+rVV10 with spin–orbit coupling": -5.71}, "static_screening_length_in_r²SCAN+rVV10_Å": 133.8, "formation_energy_eV_per_formula_unit": {"HSE06": -4.65, "r²SCAN+rVV10": -4.4, "rev-vdW-DF2": -3.82}}, "formation_energy_when_neutral_eV": {"from hcp Zr and hcp Hf": {"HSE06": -0.05, "r²SCAN+rVV10": -0.08, "rev-vdW-DF2": -0.07}, "on the two limits": "They are lower bounds, since a guest's own compounds with the host's elements may form first, which can raise them by several eV.", "Hf-rich, with Zr from hcp Zr": {"HSE06": -0.05, "r²SCAN+rVV10": -0.08, "rev-vdW-DF2": -0.07}, "Se-rich, with Zr from hcp Zr": {"HSE06": -4.7, "r²SCAN+rVV10": -4.48, "rev-vdW-DF2": -3.89}}, "charge_with_the_Fermi_level_at_mid_gap": {"HSE06": "0", "screened hybrid": "0", "r²SCAN+rVV10": "0", "rev-vdW-DF2": "0"}, "charges_stable_within_the_gap": {"HSE06": [0], "screened hybrid": [0]}, "charge_transition_levels": [], "agreement_of_the_methods": "HSE06, r²SCAN+rVV10 and rev-vdW-DF2 all put the formation energy from the elements within 0.15 eV of zero. HSE06, screened hybrid, r²SCAN+rVV10 and rev-vdW-DF2 agree on its charge at mid-gap.", "states": [{"charge": 0, "method": "HSE06", "net_spin_μB": 0, "structure": "One Zr lies on a site of Hf, with 6 Se at 2.69 Å and 6 Hf at 3.77 Å.", "Bader_charges_e": ["Zr +2.09"], "one_electron_levels_in_the_gap_eV": {"HSE06": [], "r²SCAN+rVV10 with spin–orbit coupling": []}, "nearest_atoms": ["Zr 0.00 0.00 0.01", "Se 1.90 1.10 -1.54", "Se 0.00 -2.19 -1.55", "Se -1.90 1.10 -1.55", "Se 1.89 -1.09 1.58", "Se -1.90 -1.09 1.57", "Se 0.00 2.19 1.57", "Hf -1.89 3.27 0.01", "Hf 1.89 -3.27 0.02", "Hf 3.77 0.00 0.03", "Hf -1.89 -3.26 0.01", "Hf 1.88 3.27 0.02", "Hf -3.77 0.00 0.00"]}], "run_times": ["r²SCAN+rVV10 single point in our DFT code (36 atoms): 17 s on 4 vCPUs (AMD EPYC).", "r²SCAN+rVV10 rough relaxations of the search, up to eight in turn, in our DFT code, 14 runs (36 atoms): 63 to 1,004 s each on 4 vCPUs (AMD EPYC, Intel Xeon).", "relaxations with a learned potential, and not DFT (36 atoms): 8 s on one shared H100.", "relaxations with the learned potential PET-MAD, and not DFT (36 atoms): 58 s on 16 vCPUs (Intel Xeon).", "r²SCAN+rVV10 single point in our DFT code, 3 runs (108 atoms): 53 to 156 s each on 16 vCPUs (AMD EPYC, Intel Xeon).", "r²SCAN+rVV10 relaxation in our DFT code, 8 runs (108 atoms): 100 to 567 s each on 16 vCPUs (AMD EPYC, Intel Xeon).", "HSE06 single point in our DFT code (108 atoms): 14 s on one H200.", "HSE06 relaxation in our DFT code, 2 runs (108 atoms): 13 to 26 s each on one H100.", "HSE06 search for a lower electronic state in our DFT code (108 atoms): 62 s on one H100.", "r²SCAN+rVV10 search for a lower electronic state in our DFT code (108 atoms): 475 s on 16 vCPUs (Intel Xeon).", "screened hybrid single point in our DFT code (108 atoms): 35 s on one H200.", "screened hybrid single point with a search for a lower electronic state in our DFT code (108 atoms): 61 s on one H100.", "rev-vdW-DF2 single point in our DFT code (108 atoms): 38 s on 16 vCPUs (AMD EPYC).", "rev-vdW-DF2 relaxation with a search for a lower electronic state in our DFT code (108 atoms): 143 s on 16 vCPUs (AMD EPYC).", "r²SCAN+rVV10 spin–orbit single point in our DFT code (108 atoms): 21 s on one H100.", "r²SCAN+rVV10 spin–orbit single point with a search for a lower electronic state in our DFT code (108 atoms): 31 s on one H100."]}